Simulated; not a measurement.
{"formula": "La2NiGa2", "space_group": "C2/m", "property": "electric field gradients and quadrupole couplings", "method": {"name": "r²SCAN", "program": "our DFT code", "known_error": "In our tests on 74 crystals, 83 quadrupole couplings of various elements lay typically 10% from the measured ones, and within 25% four times in five, though small ones can be far off."}, "notes": ["The gradients are for atoms at rest. Vzz is the tensor's principal value of largest size. A coupling is the size of eQVzz/h, for the isotope's tabulated quadrupole moment Q (Stone, IAEA, INDC(NDS)-0833, 2021). A site's number counts its element's sites in the structure's order.", "The gradient at Ni is less sure than the known error says. In our repeats of gradients over 0.3 × 10²¹ V/m² that passed our other checks, our DFT code's and VASP's sizes differed by over a quarter at 17 of 48 sites of Ni and 12 of 44 of Ir, against 4% of all others."], "caution": "Some of these results are doubtful; see the notes after them.", "values": {"sites": {"La1": {"Vzz_1e21_V_per_m2": 11.5, "asymmetry": 0.6, "isotope": "139La", "quadrupole_coupling_size_MHz": 57.2, "highest_NQR_line_MHz": 11.8}, "La2": {"Vzz_1e21_V_per_m2": -8.23, "asymmetry": 0.05, "isotope": "139La", "quadrupole_coupling_size_MHz": 41.0, "highest_NQR_line_MHz": 8.79}, "Ni": {"Vzz_1e21_V_per_m2": -6.01, "asymmetry": 0.59, "isotope": "61Ni", "quadrupole_coupling_size_MHz": 23.5, "highest_NQR_line_MHz": 12.4}, "Ga1": {"Vzz_1e21_V_per_m2": 3.76, "asymmetry": 0.88, "Vzz_axis": "along b", "isotope": "69Ga", "quadrupole_coupling_size_MHz": 15.5, "highest_NQR_line_MHz": 8.71}, "Ga2": {"Vzz_1e21_V_per_m2": -7.47, "asymmetry": 0.81, "Vzz_axis": "at 13° to its shortest bond (to Ni)", "isotope": "69Ga", "quadrupole_coupling_size_MHz": 30.9, "highest_NQR_line_MHz": 17.0}}}, "structure": {"cell": {"a": 11.765, "b": 3.869, "c": 11.797, "beta": 116.64}, "sites": [["La", "4i", 0.0974, 0, 0.3835], ["La", "4i", 0.2792, 0, 0.8567], ["Ni", "4i", 0.4382, 0, 0.1996], ["Ga", "4i", 0.0298, 0, 0.91], ["Ga", "4i", 0.3839, 0, 0.3874]], "relaxed_in": "r²SCAN", "starting_structure": "a calculated one from the Alexandria database"}, "ground_state": {"method": "r²SCAN", "program": "our DFT code", "energy_above_hull_meV_per_atom": 70, "magnetic_order": "none"}, "notes_on_the_results": {"notes": ["By Löwdin's projections, Ga1's p orbital along the axis of Vzz holds 0.76 electrons, and the two across it 0.85 each on average; Ga2's p orbital along the axis of Vzz holds 0.87 electrons, and the two across it 0.71 each on average. These counts move charge from anions to cations, so they compare only between sites with like neighbours, and to about 0.03 electron. In our tests an imbalance of under 0.2 electron followed the gradient poorly.", "At La1, La2 and Ni, a coarser mesh of k-points may change the gradient by up to a quarter, or by 0.04 × 10²¹ V/m² where it is small.", "Where the asymmetry is near 1, Vzz's sign and axis say little."]}, "run_times": {"this_property": ["Our DFT code, r²SCAN single point with electric field gradients, 2 runs (10 atoms): 34 s (972 k-points) and 60 s (1,800 k-points) on 16 vCPUs (AMD EPYC).", "Our DFT code, r²SCAN single point (10 atoms, 432 k-points): 23 s on 16 vCPUs (AMD EPYC).", "Together these used 31 vCPU-minutes."]}}